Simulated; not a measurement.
{"material": "V₃Sb on ZnO(10-10)", "family": "contacts to zinc oxide and gallium oxide", "design": {"semiconductor": "ZnO", "face": "(10-10)", "contact": "V3Sb"}, "name": "V₃Sb on ZnO(10-10)", "semiconductor": "ZnO", "semiconductor_face": "(10-10)", "contact": "V3Sb", "contact_structure": "relaxed from COD 1538993", "contact_space_group": "Pm-3n", "spin": "none, so any magnetic order is left out", "terminating_element": null, "segregated_element": null, "method": "Periodic cells of alternating semiconductor and contact, each with two interfaces and its own orientation of the contact, which takes the strain. The learned potential PET-MAD chose each cell's endings and arrangement. Our DFT code then relaxed all but the semiconductor's middle in r²SCAN (PAW, 480 eV). A barrier joins r²SCAN's Fermi level to the bulk's HSE06 band edges through the electrostatic potential in that middle, with spin–orbit coupling in the valence edge. It and the interface energy are means of the cell's two interfaces. The interface energy is against the bulk semiconductor and the strained contact, whose strain energy is the learned potential's, at the chemical potentials given, which are in the middle of any range that is left free, and against the pure element for any added atoms. That with no reservoir has each cell at the potentials that favour it least, of those that the two crystals allow. A relaxation has settled once its forces are under 0.12 eV/Å and the next step promises under 0.03 eV, or once they are under 0.35 eV/Å and two steps have gained under 0.03 eV.", "check_against_measurements": {"summary": "This method failed its comparison with measurements on such contacts. Against published electron barriers of 28 contacts on ZnO and β-Ga₂O₃, it was 0.57 eV off (root mean square), and 0.28 eV too low on average. The difference between two contacts was 0.75 eV off, which is worse than the 0.25 eV of predicting none, as it makes barriers vary with the metal far more than measured ones do. Compounds and interface energies are unchecked. That comparison came before the search was made to favour stoichiometric faces, and a rerun of most of its cases was still worse than predicting none. The calculated gaps of ZnO and β-Ga₂O₃ are only 2.50 and 4.19 eV, against a measured 3.35 (as quoted in Allen's thesis, University of Canterbury, 2008) and 4.88 (as quoted by Mock et al., Physical Review B 96, 245205, 2017), so hole barriers are probably too low. So these values are this method's, and aren't known to be a real contact's.", "properties": {}}, "notes": ["every interface is clean and at 0 K; the search lets the outer 3 to 4 Å of each crystal mix, which for a reactive metal can take up most or all of the contact, as that may be only 11 Å thick", "the search is short and can miss the lowest arrangement, and the barriers have no image lowering or band bending", "the k-mesh is shifted to leave out the zone's centre, so states at a band's very edge aren't sampled; a negative barrier means that the Fermi level lies in the band, and its size is rough", "VASP supplied the band edges' small steps from the k-mesh to the true extrema, and the spin–orbit shift", "in choosing the cells, any more or less O than a stoichiometric face has was priced at whichever end of the semiconductor's range of chemical potentials favours it least"], "caution": "Some of these results are doubtful; see the notes after them.", "electron_barrier_eV": -0.16, "hole_barrier_eV": 2.66, "hse06_band_gap_eV": 2.5, "interface_energy_J_per_m2": -0.38, "interface_energy_with_no_reservoir_J_per_m2": 0.77, "values_are": "means over the cells", "cells_without_a_result": 0, "barrier_standard_error_eV": 0.24, "barrier_standard_error_is": "from the difference between a cell's two interfaces", "chemical_potentials_against_the_elements_eV": {"Zn": -1.64, "O": -1.64, "V": -0.19, "Sb": -0.56}, "cells": [{"contact_face": "(110)", "contact_strains_percent": [6.5, -6.6], "area_angstrom2": 33.8, "formula": "O35Sb6V23Zn31", "electron_barrier_eV": -0.26, "hole_barrier_eV": 2.76, "interface_energy_J_per_m2": -1.15, "rough_electron_barriers_at_the_semiconductors_upper_and_lower_faces_from_the_field_in_its_middle_eV": [0.06, -0.57], "k_mesh": [6, 4, 1], "largest_force_eV_per_angstrom": 0.071, "relaxation_settled": true, "thickest_mixed_layer_angstrom": 0.2, "contact_atoms": 29, "contact_atoms_over_3.6_angstrom_from_the_semiconductors": 13, "structure_from_the_learned_potential": {"lattice_angstrom": [[0.0, 5.226, 0.0], [-6.478, 0.0, 0.0], [-0.282, -2.462, 35.277]], "species": ["Sb", "Sb", "V", "V", "V", "V", "O", "O", "O", "V", "Zn", "Zn", "O", "O", "Zn", "Zn", "O", "O", "O", "Zn", "Zn", "Zn", "O", "Zn", "O", "Zn", "O", "Zn", "O", "Zn", "O", "Zn", "O", "Zn", "O", "Zn", "O", "Zn", "O", "Zn", "O", "Zn", "O", "Zn", "O", "Zn", "O", "Zn", "O", "Zn", "O", "Zn", "O", "Zn", "Zn", "O", "O", "O", "Zn", "Zn", "O", "Zn", "O", "O", "Zn", "O", "Zn", "Zn", "O", "Zn", "O", "O", "O", "V", "V", "V", "V", "V", "V", "Sb", "Sb", "V", "V", "V", "V", "V", "V", "Sb", "Sb", "V", "V", "V", "V", "V", "V"], "cartesian_positions_angstrom": [[-3.839, 5.196, -12.966], [-0.616, 2.49, -12.935], [-6.291, 5.208, -11.743], [-4.647, 2.519, -11.689], [-2.207, 3.876, -11.324], [-2.224, 1.212, -11.091], [-5.532, 3.812, -10.54], [-5.515, 1.29, -10.449], [-1.114, 5.085, -10.372], [-4.191, 5.123, -10.3], [-0.451, 2.691, -9.547], [-3.087, 2.828, -9.222], [-3.176, 0.854, -9.13], [-0.016, 3.166, -7.629], [-3.206, 5.215, -7.367], [-6.475, 5.06, -7.297], [-3.242, 3.252, -7.355], [-4.884, 0.602, -6.553], [-1.567, 0.611, -6.522], [-4.902, 2.574, -6.561], [-1.584, 2.579, -6.521], [-4.858, -0.013, -4.622], [-4.87, 3.235, -4.713], [-1.619, -0.01, -4.605], [-1.612, 3.243, -4.692], [0.0, 2.62, -3.74], [0.0, 0.64, -3.74], [-3.239, 2.62, -3.74], [-3.239, 0.64, -3.74], [-3.239, 0.008, -1.87], [-3.239, 3.253, -1.87], [0.0, 0.008, -1.87], [0.0, 3.253, -1.87], [-4.858, 2.62, -0.935], [-4.858, 0.64, -0.935], [-1.619, 2.62, -0.935], [-1.619, 0.64, -0.935], [-1.619, 0.008, 0.935], [-1.619, 3.253, 0.935], [-4.858, 0.008, 0.935], [-4.858, 3.253, 0.935], [-3.239, 2.62, 1.87], [-3.239, 0.64, 1.87], [0.0, 2.62, 1.87], [0.0, 0.64, 1.87], [0.0, 0.008, 3.74], [0.0, 3.253, 3.74], [-3.239, 0.008, 3.74], [-3.239, 3.253, 3.74], [-1.62, 2.616, 4.645], [-1.616, 0.64, 4.667], [-4.859, 2.616, 4.652], [-4.861, 0.635, 4.69], [-1.581, 5.211, 6.5], [-4.872, 5.222, 6.543], [-1.625, 3.234, 6.54], [-4.87, 3.238, 6.551], [-3.207, 0.616, 7.424], [-3.247, 2.588, 7.421], [-0.012, 2.581, 7.428], [-0.008, 0.606, 7.526], [-3.132, 5.172, 9.229], [-0.059, 3.22, 9.331], [-3.269, 3.198, 9.354], [-0.015, 5.197, 9.406], [-4.768, 0.596, 10.081], [-4.936, 2.544, 10.165], [-1.637, 2.557, 10.196], [-1.64, 0.566, 10.39], [-4.136, 0.11, 11.85], [-5.39, 2.665, 12.188], [-1.794, 2.506, 12.248], [-6.311, 5.237, 12.308], [-1.588, 0.622, 12.471], [-3.571, 2.76, 12.786], [-5.788, 3.978, 13.63], [-5.727, 1.362, 13.654], [-3.374, 0.083, 14.232], [-1.644, 2.657, 14.326], [-0.949, 0.07, 15.311], [-4.099, 2.708, 15.373], [-0.147, 2.683, 16.205], [-4.873, 0.088, 16.184], [-2.498, 4.002, 17.106], [-2.5, 1.382, 17.096], [-0.155, 0.072, 17.938], [-4.865, 2.695, 17.965], [-0.879, 2.684, 18.849], [-4.136, 0.083, 18.845], [-3.366, 2.69, 19.73], [-1.643, 0.075, 19.748], [-5.749, 4.001, 20.605], [-5.749, 1.386, 20.62], [-3.434, 0.104, 21.508], [-1.592, 2.659, 21.495]]}, "structure_relaxed_in_r2scan": {"lattice_angstrom": [[0.0, 5.226, 0.0], [-6.478, 0.0, 0.0], [-0.272, -2.476, 35.288]], "species": ["Sb", "Sb", "V", "V", "V", "V", "O", "O", "O", "V", "Zn", "Zn", "O", "O", "Zn", "Zn", "O", "O", "O", "Zn", "Zn", "Zn", "O", "Zn", "O", "Zn", "O", "Zn", "O", "Zn", "O", "Zn", "O", "Zn", "O", "Zn", "O", "Zn", "O", "Zn", "O", "Zn", "O", "Zn", "O", "Zn", "O", "Zn", "O", "Zn", "O", "Zn", "O", "Zn", "Zn", "O", "O", "O", "Zn", "Zn", "O", "Zn", "O", "O", "Zn", "O", "Zn", "Zn", "O", "Zn", "O", "O", "O", "V", "V", "V", "V", "V", "V", "Sb", "Sb", "V", "V", "V", "V", "V", "V", "Sb", "Sb", "V", "V", "V", "V", "V", "V"], "cartesian_positions_angstrom": [[-3.854, 5.216, -12.978], [-0.665, 2.52, -12.973], [-6.32, 5.237, -11.858], [-4.651, 2.552, -11.705], [-2.254, 3.833, -11.32], [-2.263, 1.287, -11.096], [-5.56, 3.836, -10.584], [-5.522, 1.32, -10.475], [-1.147, 5.116, -10.477], [-4.25, 5.119, -10.342], [-0.447, 2.689, -9.562], [-3.094, 2.884, -9.198], [-3.205, 0.902, -9.204], [-0.008, 3.176, -7.619], [-3.194, 5.243, -7.456], [-6.464, 5.07, -7.3], [-3.232, 3.28, -7.308], [-4.866, 0.61, -6.565], [-1.567, 0.617, -6.537], [-4.895, 2.584, -6.562], [-1.576, 2.589, -6.521], [-4.853, -0.008, -4.651], [-4.871, 3.24, -4.694], [-1.622, -0.006, -4.633], [-1.609, 3.246, -4.674], [0.0, 2.62, -3.74], [0.0, 0.64, -3.74], [-3.239, 2.62, -3.74], [-3.239, 0.64, -3.74], [-3.239, 0.008, -1.87], [-3.239, 3.253, -1.87], [0.0, 0.008, -1.87], [0.0, 3.253, -1.87], [-4.858, 2.62, -0.935], [-4.858, 0.64, -0.935], [-1.619, 2.62, -0.935], [-1.619, 0.64, -0.935], [-1.619, 0.008, 0.935], [-1.619, 3.253, 0.935], [-4.858, 0.008, 0.935], [-4.858, 3.253, 0.935], [-3.239, 2.62, 1.87], [-3.239, 0.64, 1.87], [0.0, 2.62, 1.87], [0.0, 0.64, 1.87], [0.0, 0.008, 3.74], [0.0, 3.253, 3.74], [-3.239, 0.008, 3.74], [-3.239, 3.253, 3.74], [-1.62, 2.615, 4.658], [-1.614, 0.638, 4.66], [-4.858, 2.614, 4.668], [-4.86, 0.632, 4.685], [-1.572, 5.21, 6.511], [-4.866, 5.219, 6.557], [-1.622, 3.232, 6.536], [-4.866, 3.234, 6.549], [-3.199, 0.617, 7.412], [-3.242, 2.589, 7.449], [-0.01, 2.584, 7.454], [-0.001, 0.608, 7.52], [-3.112, 5.181, 9.24], [-0.051, 3.233, 9.332], [-3.262, 3.205, 9.351], [0.009, 5.213, 9.439], [-4.742, 0.608, 10.083], [-4.93, 2.559, 10.195], [-1.63, 2.582, 10.234], [-1.622, 0.588, 10.366], [-4.13, 0.078, 11.861], [-5.359, 2.702, 12.201], [-1.758, 2.521, 12.26], [-6.301, 5.244, 12.278], [-1.595, 0.626, 12.474], [-3.563, 2.619, 12.789], [-5.83, 3.971, 13.648], [-5.743, 1.369, 13.677], [-3.416, 0.137, 14.267], [-1.656, 2.712, 14.352], [-0.981, 0.104, 15.31], [-4.122, 2.761, 15.368], [-0.177, 2.704, 16.212], [-4.919, 0.13, 16.171], [-2.511, 4.023, 17.109], [-2.526, 1.418, 17.081], [-0.185, 0.082, 17.925], [-4.881, 2.715, 17.945], [-0.894, 2.704, 18.848], [-4.17, 0.098, 18.807], [-3.403, 2.7, 19.731], [-1.683, 0.099, 19.745], [-5.754, 4.027, 20.62], [-5.765, 1.382, 20.619], [-3.455, 0.11, 21.447], [-1.628, 2.666, 21.447]]}}, {"contact_face": "(100)", "contact_strains_percent": [6.5, -0.9], "area_angstrom2": 50.8, "formula": "O52Sb12V36Zn50", "electron_barrier_eV": -0.06, "hole_barrier_eV": 2.56, "interface_energy_J_per_m2": 0.4, "rough_electron_barriers_at_the_semiconductors_upper_and_lower_faces_from_the_field_in_its_middle_eV": [0.31, -0.43], "k_mesh": [6, 4, 1], "largest_force_eV_per_angstrom": 0.094, "relaxation_settled": true, "thickest_mixed_layer_angstrom": 0.5, "contact_atoms": 48, "contact_atoms_over_3.6_angstrom_from_the_semiconductors": 29, "structure_from_the_learned_potential": {"lattice_angstrom": [[0.0, 5.226, 0.0], [-9.716, 0.0, 0.0], [3.35, -2.027, 38.625]], "species": ["V", "V", "V", "V", "V", "Sb", "Sb", "V", "O", "V", "V", "O", "O", "Zn", "Zn", "Zn", "O", "O", "O", "O", "Zn", "Zn", "Zn", "O", "Zn", "Zn", "O", "Zn", "O", "O", "O", "O", "Zn", "Zn", "Zn", "Zn", "O", "Zn", "O", "Zn", "O", "Zn", "O", "Zn", "O", "Zn", "O", "Zn", "O", "Zn", "O", "Zn", "O", "Zn", "O", "Zn", "O", "Zn", "O", "Zn", "O", "Zn", "O", "Zn", "O", "Zn", "O", "Zn", "O", "Zn", "O", "Zn", "O", "Zn", "O", "Zn", "O", "Zn", "O", "Zn", "O", "Zn", "O", "Zn", "Zn", "Zn", "O", "O", "O", "O", "Zn", "Zn", "O", "Zn", "O", "Zn", "Zn", "O", "O", "O", "Zn", "Zn", "Zn", "Zn", "O", "O", "O", "Zn", "Zn", "O", "O", "O", "Sb", "Sb", "V", "V", "V", "V", "V", "V", "V", "V", "V", "V", "Sb", "Sb", "V", "V", "V", "V", "Sb", "Sb", "V", "V", "V", "V", "V", "V", "Sb", "Sb", "V", "V", "V", "V", "V", "V", "Sb", "Sb", "V", "V"], "cartesian_positions_angstrom": [[-0.909, 2.692, -14.247], [-5.785, 2.702, -14.132], [-3.28, 1.309, -13.247], [-3.303, 3.916, -13.179], [-8.273, 1.47, -12.916], [-5.687, 0.086, -12.959], [-0.918, 0.055, -12.953], [-8.24, 3.954, -12.85], [-6.809, 2.684, -12.341], [-1.105, 2.684, -11.971], [-4.928, 2.622, -11.881], [-3.003, 2.554, -11.744], [-9.029, 2.666, -11.413], [-8.172, 0.293, -10.547], [-4.806, 5.237, -10.293], [-1.595, 4.808, -10.03], [-4.848, 3.272, -10.044], [-6.516, 0.552, -9.387], [-0.026, 0.628, -9.357], [-3.187, 0.605, -9.357], [-0.427, 2.578, -9.357], [-3.003, 2.602, -9.365], [-6.227, 2.402, -9.067], [-9.696, 3.205, -7.552], [-9.698, 5.196, -7.474], [-6.502, 5.182, -7.447], [-3.23, 3.218, -7.478], [-3.238, 5.202, -7.442], [-6.502, 3.222, -7.402], [-4.873, 0.62, -6.57], [-1.603, 0.613, -6.558], [-8.102, 0.604, -6.543], [-1.604, 2.596, -6.529], [-8.147, 2.576, -6.509], [-4.816, 2.598, -6.49], [-4.86, 0.012, -4.654], [-4.857, 3.258, -4.67], [-1.617, 0.004, -4.655], [-1.616, 3.246, -4.694], [-8.099, -0.003, -4.641], [-8.101, 3.244, -4.682], [-6.478, 2.62, -3.74], [-6.478, 0.64, -3.74], [-3.239, 2.62, -3.74], [-3.239, 0.64, -3.74], [0.0, 2.62, -3.74], [0.0, 0.64, -3.74], [-3.239, 0.008, -1.87], [-3.239, 3.253, -1.87], [0.0, 0.008, -1.87], [0.0, 3.253, -1.87], [-6.478, 0.008, -1.87], [-6.478, 3.253, -1.87], [-4.858, 2.62, -0.935], [-4.858, 0.64, -0.935], [-1.619, 2.62, -0.935], [-1.619, 0.64, -0.935], [-8.097, 2.62, -0.935], [-8.097, 0.64, -0.935], [-1.619, 0.008, 0.935], [-1.619, 3.253, 0.935], [-8.097, 0.008, 0.935], [-8.097, 3.253, 0.935], [-4.858, 0.008, 0.935], [-4.858, 3.253, 0.935], [-3.239, 2.62, 1.87], [-3.239, 0.64, 1.87], [0.0, 2.62, 1.87], [0.0, 0.64, 1.87], [-6.478, 2.62, 1.87], [-6.478, 0.64, 1.87], [0.0, 0.008, 3.74], [0.0, 3.253, 3.74], [-6.478, 0.008, 3.74], [-6.478, 3.253, 3.74], [-3.239, 0.008, 3.74], [-3.239, 3.253, 3.74], [-1.615, 2.618, 4.664], [-1.614, 0.635, 4.691], [-8.101, 2.618, 4.664], [-8.103, 0.635, 4.69], [-4.858, 2.616, 4.639], [-4.858, 0.643, 4.652], [-4.857, 5.231, 6.501], [-1.582, 5.227, 6.552], [-8.136, 5.227, 6.551], [-4.856, 3.255, 6.505], [-8.132, 3.245, 6.546], [-1.583, 3.245, 6.547], [-6.487, 0.636, 7.42], [-6.478, 2.611, 7.398], [-3.236, 2.61, 7.401], [-3.229, 0.635, 7.426], [-9.715, 2.605, 7.511], [-0.0, 0.617, 7.598], [-6.392, 5.218, 9.263], [-3.326, 5.218, 9.27], [-6.469, 3.249, 9.263], [-3.244, 3.249, 9.267], [-9.715, 3.219, 9.439], [-9.714, 5.213, 9.473], [-4.858, 2.572, 10.169], [-8.03, 2.593, 10.213], [-1.682, 2.592, 10.215], [-4.862, 0.644, 10.231], [-1.708, 0.611, 10.327], [-8.005, 0.614, 10.327], [-7.325, 0.125, 12.04], [-2.358, 0.12, 12.049], [-7.574, 3.264, 12.047], [-2.132, 3.255, 12.052], [-4.855, 3.151, 12.046], [-4.842, 0.587, 13.404], [-9.704, 0.686, 13.425], [-6.055, 3.217, 13.484], [-3.641, 3.213, 13.485], [-8.527, 3.268, 13.618], [-1.17, 3.269, 13.622], [-7.275, 0.665, 14.707], [-2.412, 0.666, 14.71], [-4.852, 1.953, 15.802], [-4.851, 4.56, 15.842], [-9.708, 1.953, 15.891], [-9.707, 4.594, 15.889], [-2.433, 3.27, 15.942], [-7.267, 3.27, 15.939], [-7.273, 0.656, 17.02], [-2.42, 0.657, 17.023], [-6.006, 3.272, 18.339], [-1.154, 3.27, 18.348], [-4.844, 0.662, 18.293], [-9.705, 0.657, 18.309], [-8.54, 3.272, 18.343], [-3.683, 3.275, 18.349], [-7.268, 0.66, 19.588], [-2.426, 0.662, 19.596], [-4.843, 1.957, 20.752], [-9.704, 1.987, 20.7], [-7.259, 3.272, 20.757], [-2.429, 3.274, 20.771], [-4.843, 4.597, 20.758], [-9.703, 4.55, 20.7], [-7.243, 0.658, 21.887], [-2.463, 0.662, 21.917], [-6.017, 3.285, 23.222], [-1.175, 3.254, 23.189], [-4.852, 0.68, 23.207], [-9.719, 0.651, 23.067], [-8.513, 3.259, 23.164], [-3.672, 3.291, 23.225]]}, "structure_relaxed_in_r2scan": {"lattice_angstrom": [[0.0, 5.226, 0.0], [-9.716, 0.0, 0.0], [3.44, -2.031, 38.648]], "species": ["V", "V", "V", "V", "V", "Sb", "Sb", "V", "O", "V", "V", "O", "O", "Zn", "Zn", "Zn", "O", "O", "O", "O", "Zn", "Zn", "Zn", "O", "Zn", "Zn", "O", "Zn", "O", "O", "O", "O", "Zn", "Zn", "Zn", "Zn", "O", "Zn", "O", "Zn", "O", "Zn", "O", "Zn", "O", "Zn", "O", "Zn", "O", "Zn", "O", "Zn", "O", "Zn", "O", "Zn", "O", "Zn", "O", "Zn", "O", "Zn", "O", "Zn", "O", "Zn", "O", "Zn", "O", "Zn", "O", "Zn", "O", "Zn", "O", "Zn", "O", "Zn", "O", "Zn", "O", "Zn", "O", "Zn", "Zn", "Zn", "O", "O", "O", "O", "Zn", "Zn", "O", "Zn", "O", "Zn", "Zn", "O", "O", "O", "Zn", "Zn", "Zn", "Zn", "O", "O", "O", "Zn", "Zn", "O", "O", "O", "Sb", "Sb", "V", "V", "V", "V", "V", "V", "V", "V", "V", "V", "Sb", "Sb", "V", "V", "V", "V", "Sb", "Sb", "V", "V", "V", "V", "V", "V", "Sb", "Sb", "V", "V", "V", "V", "V", "V", "Sb", "Sb", "V", "V"], "cartesian_positions_angstrom": [[-1.029, 2.704, -14.206], [-5.856, 2.686, -14.157], [-3.396, 1.361, -13.206], [-3.399, 3.927, -13.232], [-8.295, 1.463, -12.904], [-5.786, 0.076, -13.116], [-0.984, 0.067, -12.957], [-8.261, 3.938, -12.847], [-6.828, 2.659, -12.282], [-1.153, 2.689, -11.967], [-4.989, 2.685, -11.786], [-3.049, 2.64, -11.748], [-9.08, 2.666, -11.399], [-8.138, 0.279, -10.544], [-4.764, 5.319, -10.403], [-1.561, 4.836, -10.092], [-4.818, 3.339, -9.983], [-6.489, 0.582, -9.391], [0.015, 0.609, -9.344], [-3.149, 0.631, -9.379], [-0.389, 2.546, -9.382], [-2.955, 2.626, -9.374], [-6.226, 2.434, -9.07], [-9.68, 3.199, -7.563], [-9.685, 5.189, -7.479], [-6.482, 5.192, -7.474], [-3.212, 3.227, -7.472], [-3.226, 5.212, -7.488], [-6.489, 3.229, -7.388], [-4.853, 0.624, -6.571], [-1.595, 0.612, -6.558], [-8.085, 0.6, -6.54], [-1.586, 2.596, -6.542], [-8.137, 2.57, -6.515], [-4.797, 2.604, -6.496], [-4.859, 0.014, -4.672], [-4.856, 3.259, -4.663], [-1.618, 0.004, -4.672], [-1.614, 3.245, -4.69], [-8.097, -0.004, -4.654], [-8.102, 3.243, -4.676], [-6.478, 2.62, -3.74], [-6.478, 0.64, -3.74], [-3.239, 2.62, -3.74], [-3.239, 0.64, -3.74], [0.0, 2.62, -3.74], [0.0, 0.64, -3.74], [-3.239, 0.008, -1.87], [-3.239, 3.253, -1.87], [0.0, 0.008, -1.87], [0.0, 3.253, -1.87], [-6.478, 0.008, -1.87], [-6.478, 3.253, -1.87], [-4.858, 2.62, -0.935], [-4.858, 0.64, -0.935], [-1.619, 2.62, -0.935], [-1.619, 0.64, -0.935], [-8.097, 2.62, -0.935], [-8.097, 0.64, -0.935], [-1.619, 0.008, 0.935], [-1.619, 3.253, 0.935], [-8.097, 0.008, 0.935], [-8.097, 3.253, 0.935], [-4.858, 0.008, 0.935], [-4.858, 3.253, 0.935], [-3.239, 2.62, 1.87], [-3.239, 0.64, 1.87], [0.0, 2.62, 1.87], [0.0, 0.64, 1.87], [-6.478, 2.62, 1.87], [-6.478, 0.64, 1.87], [0.0, 0.008, 3.74], [0.0, 3.253, 3.74], [-6.478, 0.008, 3.74], [-6.478, 3.253, 3.74], [-3.239, 0.008, 3.74], [-3.239, 3.253, 3.74], [-1.615, 2.618, 4.676], [-1.612, 0.636, 4.682], [-8.102, 2.618, 4.676], [-8.105, 0.636, 4.682], [-4.858, 2.615, 4.648], [-4.858, 0.643, 4.642], [-4.857, 5.232, 6.504], [-1.576, 5.227, 6.556], [-8.14, 5.227, 6.556], [-4.857, 3.257, 6.501], [-8.134, 3.246, 6.548], [-1.58, 3.246, 6.548], [-6.491, 0.64, 7.398], [-6.476, 2.612, 7.412], [-3.239, 2.612, 7.413], [-3.225, 0.64, 7.399], [-9.715, 2.612, 7.538], [0.001, 0.623, 7.597], [-6.402, 5.228, 9.258], [-3.313, 5.228, 9.26], [-6.47, 3.262, 9.257], [-3.244, 3.262, 9.257], [-9.714, 3.238, 9.449], [-9.714, 5.229, 9.497], [-4.857, 2.589, 10.198], [-8.025, 2.614, 10.239], [-1.688, 2.614, 10.237], [-4.858, 0.669, 10.161], [-1.71, 0.637, 10.317], [-8.003, 0.636, 10.319], [-7.351, 0.142, 12.069], [-2.354, 0.145, 12.07], [-7.562, 3.298, 12.04], [-2.145, 3.301, 12.038], [-4.854, 3.118, 12.07], [-4.856, 0.583, 13.496], [-9.711, 0.704, 13.47], [-6.063, 3.234, 13.51], [-3.644, 3.23, 13.508], [-8.513, 3.299, 13.631], [-1.193, 3.299, 13.628], [-7.289, 0.645, 14.708], [-2.419, 0.649, 14.703], [-4.854, 1.943, 15.856], [-4.855, 4.56, 15.901], [-9.712, 1.944, 15.903], [-9.712, 4.59, 15.89], [-2.429, 3.261, 15.955], [-7.278, 3.259, 15.96], [-7.268, 0.646, 17.014], [-2.436, 0.648, 17.016], [-6.006, 3.275, 18.335], [-1.147, 3.267, 18.336], [-4.854, 0.664, 18.328], [-9.713, 0.654, 18.312], [-8.554, 3.269, 18.348], [-3.699, 3.274, 18.329], [-7.283, 0.651, 19.611], [-2.43, 0.651, 19.603], [-4.848, 1.947, 20.777], [-9.702, 1.964, 20.717], [-7.267, 3.265, 20.756], [-2.426, 3.267, 20.732], [-4.849, 4.592, 20.78], [-9.704, 4.559, 20.71], [-7.241, 0.652, 21.885], [-2.453, 0.658, 21.91], [-6.015, 3.284, 23.209], [-1.137, 3.246, 23.129], [-4.855, 0.671, 23.228], [-9.721, 0.629, 23.067], [-8.517, 3.255, 23.188], [-3.682, 3.28, 23.15]]}}], "notes_on_the_results": {"notes": ["in cell 1 the two interfaces together hold much more O than the semiconductor's formula gives, as the search could add and remove atoms; a real contact with less O to draw on could have another barrier", "at electron barriers under 0.37 eV the Fermi level is inside r²SCAN's own conduction band, whose electrons may hold the barrier up", "a negative interface energy may mean that the two crystals gain by reacting, or may come from where a free chemical potential was put in its range. The barrier is that of the arrangements found, and another search could give a different one", "the search could add or remove atoms at the chemical potentials given, as if from a reservoir, and the interface energy includes what that gained; had the two crystals been their only source, with pure elements left over, the same cells would give 0.77 J/m², or less if those elements reacted in turn"]}, "run_times": ["structure search with the learned potential PET-MAD, 3 runs (95 to 218 atoms): 488 to 927 s each on 16 vCPUs (AMD EPYC).", "r²SCAN relaxation in our DFT code, 2 runs (95 to 150 atoms): 244 to 630 s each on 16 vCPUs (Intel Xeon).", "r²SCAN single point in our DFT code (95 atoms): 393 s on 16 vCPUs (Intel Xeon).", "r²SCAN single point in our DFT code (150 atoms): 432 s on 16 vCPUs (Intel Xeon)."]}